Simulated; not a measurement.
{"material": "amorphous AlN", "defect": "interstitial Cl", "method": "These results are calculated by density functional theory, in the hybrid HSE06 unless a key names another functional. The film is modelled by 6 periodic cells, with no surface, which were chosen from 12 for a low energy and a wide gap. First the learned potential PET-MAD-S 1.6 quenched them from the melt at about 100 K/ps, with springs to keep hot anions from pairing. r²SCAN then aged each by keeping whichever of over 100 local disturbances lowered it, and r²SCAN+rVV10 relaxed it to zero stress. Plain r²SCAN then relaxed its atoms once more. Each site is a random hollow of a cell. The film only relaxes about the defect, and isn't melted or annealed with it, so an impurity that was there during growth may be bonded otherwise. The search can move the defect by a bond or more, and to another place at each charge. Our plane-wave PAW DFT code relaxed each charge at fixed volume and spin, first in r²SCAN (500 eV) from distorted starts and from the neighbouring charges' structures, and then in HSE06 (450 eV) from the best of those, at the k-point (¼, ¼, ¼), with Γ too for the band edges. Spin–orbit coupling and zero-point motion are left out. Charged cells have Kumagai and Oba's correction, and vertical levels that of Gake et al., both in our own code, with the film's dielectric constants from perturbation theory in r²SCAN, at Γ in one to three of its cells. A carrier that is trapped away from the defect gets a point charge of its own, even in a neutral cell. Where such a neutral has one pair and no spin, the defect's point charge is shifted by the dipole of the ions' moves. With a distant carrier the correction is rough, and can be off by more than the error stated below.", "known_error": "In our tests, mostly on vacancies, H and main-group guests in oxides and nitrides, a site's thermodynamic level in HSE06 moved by 0.05 eV in VASP at the same structures (root mean square), by 0.2 in a cell four times as large, and by 0.2 with 60% more starts, which moved a mean of six sites by 0.1. Most hardly moved, and a few by 1 eV or more. Those starts moved HSE06's vertical levels by 0.4 eV, and formation energies in both HSE06 and r²SCAN by 0.2, apart from two sites in Si₃N₄. Where we compared them, HSE06's gaps of such cells lay from about 1.5 eV under measured ones (SiO₂ and AlN) to about 1 over (Nb₂O₅), so whether a level near an edge is in a real film's gap isn't settled.", "check_against_measurements": "We found no measured level of an identified defect in an amorphous nitride. In HSE06, eleven vertical levels in amorphous oxides were 0.9 eV from measured absorption, photoemission and detrapping energies (root mean square), which misses our bar of 0.6, though an absorption also has the attraction that these leave out. The error in a change was 1.2 eV, against 2.1 for predicting none. HSE06's thermodynamic levels in two silicate glasses failed against redox potentials in melts: under 80% of pairs were in order, and changes were worse than predicting none. A melt compensates each charge and these cells don't, and the errors follow the defect's charge, by about 1 eV for each unit.", "definitions": "A level is the Fermi level at which two relaxed charges are equal in energy, whatever barrier lies between them. A vertical level keeps the atoms of its first charge, and has no attraction between electron and hole. Each method's edges are its own highest filled and lowest empty levels of the same cell with nothing added. They can be tail states, and they and the film's own traps can lie on the miscoordinated atoms that a fast quench leaves. U is the level at which a charge gains an electron less that at which it loses one. It is given only at sites where every carrier is on or beside the defect, so its mean needn't be the difference of the mean levels. A carrier counts as spread if under about half of it lies in a sphere of 15 atoms' volume. So small a cell can't hold a shallow, hydrogen-like state. A state with no unpaired electron is spin-restricted. Some vertical levels' final states were also tried with two unpaired electrons, of parallel or opposed spins, and the lowest that is on or beside the defect counts. Each method has its own state of each charge, which is the lowest that it found before any correction, except that one with a spread carrier has to be 0.7 eV lower to count, and one with a carrier trapped elsewhere 0.5 eV. Charges that weren't tried can be lower, as the film itself can trap further carriers. A bond is any contact within 0.45 Å of the covalent radii's sum that no third atom bridges at over 80°. But two cations, or two anions, that have two N or O neighbours in common count as bonded only if they share a filled orbital near the gap. Formation energies have the Fermi level at the method's own valence edge, and exchange atoms with Cl₂ molecules. They leave out what the glass itself gained, where undoing the defect shows a gain.", "charges_tried": ["+1", "0", "−1"], "sites": 6, "levels": [{"charges": "+1/0", "above_valence_edge_in_hse06_ev": null, "below_conduction_edge_in_hse06_ev": null, "above_valence_edge_by_site_in_hse06_ev": [1.44, 0.99, 1.14, null, 1.25, 0.8], "above_valence_edge_where_all_carriers_are_on_or_beside_the_defect_in_hse06_ev": null, "above_valence_edge_in_r2scan_ev": null, "notes_on_hse06": ["At 2 of the 6 sites a carrier lies mainly on the film's atoms beyond the defect's first neighbours at charge +1 and 0, in a trap that the film has anyway or that the defect made.", "At 1 of the 6 sites there is no value, as at charge +1 two holes may do better in the bond that they make in the cell with nothing added, which the search didn't settle.", "At 1 of the 6 sites the spin changes on the atoms beside the Cl, and hardly on the Cl itself."]}, {"charges": "0/−1", "above_valence_edge_in_hse06_ev": {"mean": 1.17, "standard_deviation": 0.37, "sites": 6}, "below_conduction_edge_in_hse06_ev": {"mean": 2.34, "standard_deviation": 0.38, "sites": 6}, "above_valence_edge_by_site_in_hse06_ev": [1.57, 0.85, 1.16, 0.96, 1.68, 0.81], "above_valence_edge_where_all_carriers_are_on_or_beside_the_defect_in_hse06_ev": {"mean": 1.34, "standard_deviation": 0.34, "sites": 4}, "above_valence_edge_in_r2scan_ev": {"mean": 0.66, "standard_deviation": 0.37, "sites": 6}, "notes_on_hse06": ["At 2 of the 6 sites a carrier lies mainly on the film's atoms beyond the defect's first neighbours at charge 0, in a trap that the film has anyway or that the defect made.", "At 1 of the 6 sites the spin changes on the atoms beside the Cl, and hardly on the Cl itself."]}, {"charges": "+1/−1", "above_valence_edge_in_hse06_ev": null, "below_conduction_edge_in_hse06_ev": null, "above_valence_edge_by_site_in_hse06_ev": [1.51, 0.92, 1.15, null, 1.47, 0.8], "above_valence_edge_where_all_carriers_are_on_or_beside_the_defect_in_hse06_ev": null, "above_valence_edge_in_r2scan_ev": null, "notes_on_hse06": ["At 2 of the 6 sites a carrier lies mainly on the film's atoms beyond the defect's first neighbours at charge +1, in a trap that the film has anyway or that the defect made.", "At 1 of the 6 sites there is no value, as at charge +1 two holes may do better in the bond that they make in the cell with nothing added, which the search didn't settle."]}], "vertical_levels": [{"from_charge": "+1", "to_charge": "0", "above_valence_edge_in_hse06_ev": null, "below_conduction_edge_in_hse06_ev": null, "above_valence_edge_by_site_in_hse06_ev": [null, null, 3.39, null, null, null], "notes_on_hse06": ["At 5 of the 6 sites there is no value, as a carrier lay away from the defect, the orbital nearest the gap wasn't the defect's, the changed state wasn't found on it, a calculation failed, or a relaxed state is in doubt. Any mean leaves such sites out."]}, {"from_charge": "0", "to_charge": "+1", "above_valence_edge_in_hse06_ev": {"mean": -0.34, "standard_deviation": 0.13, "sites": 2}, "below_conduction_edge_in_hse06_ev": {"mean": 4.01, "standard_deviation": 0.05, "sites": 2}, "above_valence_edge_by_site_in_hse06_ev": [-0.25, null, null, -0.44, null, null], "notes_on_hse06": ["At 2 of the 6 sites it lies within the valence band.", "At 4 of the 6 sites there is no value, as a carrier lay away from the defect, the orbital nearest the gap wasn't the defect's, the changed state wasn't found on it, a calculation failed, or a relaxed state is in doubt. Any mean leaves such sites out."]}, {"from_charge": "0", "to_charge": "−1", "above_valence_edge_in_hse06_ev": {"mean": 2.81, "standard_deviation": 0.18, "sites": 4}, "below_conduction_edge_in_hse06_ev": {"mean": 0.73, "standard_deviation": 0.16, "sites": 4}, "above_valence_edge_by_site_in_hse06_ev": [3.07, null, 2.77, 2.64, 2.76, null], "notes_on_hse06": ["At 2 of the 6 sites there is no value, as a carrier lay away from the defect, the orbital nearest the gap wasn't the defect's, the changed state wasn't found on it, or a calculation failed. Any mean leaves such sites out."]}, {"from_charge": "−1", "to_charge": "0", "above_valence_edge_in_hse06_ev": {"mean": 0.61, "sites": 1}, "below_conduction_edge_in_hse06_ev": {"mean": 2.78, "sites": 1}, "above_valence_edge_by_site_in_hse06_ev": [null, null, null, null, 0.61, null], "notes_on_hse06": ["At 5 of the 6 sites there is no value, as a carrier lay away from the defect, the orbital nearest the gap wasn't the defect's, the changed state wasn't found on it, or a calculation failed. Any mean leaves such sites out."]}], "u_by_charge_in_hse06_ev": {"0": null}, "states_in_hse06": [{"charge": "+1", "sites_by_where_its_carriers_lie": null, "sites_where_it_is_the_lowest_of_the_charges_tried_somewhere_in_the_gap": 5, "sites_where_the_lowest_charge_is_unknown_as_one_has_no_energy": 1, "sites_by_unpaired_electrons": null, "sites_with_a_new_bond_between_anions": null, "bonds_of_the_added_Cl": null, "formation_energy_in_hse06_ev": null, "formation_energy_in_r2scan_ev": null}, {"charge": "0", "sites_by_where_its_carriers_lie": {"on or beside the defect": 4, "some trapped elsewhere in the film": 2}, "sites_where_it_is_the_lowest_of_the_charges_tried_somewhere_in_the_gap": 4, "sites_where_the_lowest_charge_is_unknown_as_one_has_no_energy": 1, "sites_by_unpaired_electrons": {"1": 6}, "sites_by_element_with_most_spin": {"N": 6}, "the_guests_spin_and_bonds_are_of": "the 4 of these sites with no carrier elsewhere", "spin_on_the_added_Cl_where_the_state_has_unpaired_electrons": {"mean": 0.17, "standard_deviation": 0.04, "sites": 4}, "bonds_of_the_added_Cl": {"Al": {"mean_number": 2.5, "mean_length_angstrom": 2.42}}, "formation_energy_in_hse06_ev": {"mean": 1.95, "standard_deviation": 0.95, "sites": 6}, "formation_energy_in_r2scan_ev": {"mean": 1.76, "standard_deviation": 0.97, "sites": 6}}, {"charge": "−1", "sites_where_it_is_the_lowest_of_the_charges_tried_somewhere_in_the_gap": 5, "sites_where_the_lowest_charge_is_unknown_as_one_has_no_energy": 1, "sites_by_unpaired_electrons": {"0": 6}, "bonds_of_the_added_Cl": {"Al": {"mean_number": 2.3, "mean_length_angstrom": 2.38}}, "formation_energy_in_hse06_ev": {"mean": 3.12, "standard_deviation": 1.29, "sites": 6}, "formation_energy_in_r2scan_ev": {"mean": 2.42, "standard_deviation": 1.3, "sites": 6}}], "film": {"cells": 6, "atoms_in_a_cell": {"Al": 54, "N": 54}, "atoms_of_all_its_cells_by_number_of_bonds_in_r2scan": {"Al": {"3": 6, "4": 301, "5": 17}, "N": {"3": 14, "4": 291, "5": 19}}, "density_in_r2scan_rvv10_g_per_cm3": 3.12, "static_dielectric_constant_in_r2scan": 9.81, "electronic_dielectric_constant_in_r2scan": 4.37, "gap_in_hse06_ev": 3.52, "gap_in_r2scan_ev": 2.77, "cells_found_to_trap_one_hole_stably_with_nothing_added_in_hse06": "6 of 6", "level_of_that_hole_above_valence_edge_in_hse06_ev": {"mean": 0.6, "standard_deviation": 0.09, "sites": 6}, "cells_found_to_trap_one_electron_stably_with_nothing_added_in_hse06": "5 of 6", "level_of_that_electron_above_valence_edge_in_hse06_ev": {"mean": 3.32, "standard_deviation": 0.23, "sites": 6}}, "run_times": ["a batch of r²SCAN relaxations in our DFT code, 84 runs (108 to 109 atoms): 9 to 647 s each on 16 vCPUs (AMD EPYC, Intel Xeon).", "a batch of r²SCAN single points in our DFT code, 6 runs (108 atoms): 7 to 10 s each on 16 vCPUs (AMD EPYC).", "a batch of HSE06 relaxations in our DFT code, 31 runs (2 to 109 atoms): 10 to 517 s each on 16 vCPUs (AMD EPYC).", "a batch of HSE06 single points in our DFT code, 10 runs (108 to 109 atoms): 16 to 192 s each on 16 vCPUs (AMD EPYC).", "a further HSE06 single point in our DFT code, 4 runs (109 atoms): 264 to 602 s each on 8 vCPUs (Intel Xeon).", "a further HSE06 single point in our DFT code, with no result (109 atoms): 3 s on 8 vCPUs (Intel Xeon)."]}